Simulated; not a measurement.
{"formula": "WAs2", "space_group": "Cmc2_1", "property": "optical response and colour of a metal", "method": {"name": "r²SCAN", "program": "dft", "known_error": "In our tests on 21 metals, its reflectance near 633 nm missed the measured one by 4 percentage points in the median, but by 19 to 28 in copper, TiN and AuAl₂, and in an earlier test by 38 in VN."}, "notes": ["The spectrum is that of independent particles, without local fields or spin–orbit coupling. The free electrons' damping isn't calculated, but taken as 0.1 eV. The transitions between bands are smeared by 0.1 eV, and their lifetimes, which would smooth peaks and dips, are left out.", "A reflectance is a flat surface's at normal incidence, and the colour is that of its mirror reflection in daylight. They and ε are means over polarisations. The film is free-standing and has that mean ε, and the sunlight is AM1.5G. The sphere is far smaller than the wavelength, and a value for a range is a mean over photon energy. The dip is the lowest clear local minimum from 390 to 750 nm, and its place is only rough.", "The lowest plasmon is taken as the first energy at which ε₁ rises through zero with an ε₂ under 2, or under 5 if that zero is sharp. The strongest peak of energy loss can lie far higher. Over 8 eV ε₁ often grazes zero, so the plasmon can be many eV wide, and another zero could have counted. Its energy hasn't been tested against measurement."], "caution": "The crystal's structure or ground state is in some doubt; see the notes after the results.", "structure": {"cell": {"a": 3.295, "b": 11.732, "c": 5.308}, "sites": [["W", "4a", 0, 0.0944, 0], ["As", "4a", 0, 0.2962, 0.209], ["As", "4a", 0, 0.4339, 0.8748]], "relaxed_in": "r²SCAN", "starting_structure": "a calculated one from the Alexandria database"}, "values": {"unscreened_plasma_energy_of_free_electrons_eV": 2.11, "least_unscreened_plasma_energy_over_polarisations_eV": 1.73, "polarisation_of_plasmon_and_onset": "along c", "lowest_plasmon_eV": 21.88, "interband_onset_eV": 0.31, "reflectance_percent": {"450 nm": 47, "550 nm": 46, "633 nm": 49, "650 nm": 49}, "permittivity_at_633_nm": {"ε1": 13, "ε2": 19}, "dip_in_reflectance": {"wavelength_nm": 500, "reflectance_percent": 44}, "interband_ε2": {"0.5 eV": 5.6, "0.75 eV": 15, "1 eV": 21, "1.25 eV": 25, "1.5 eV": 20, "2 eV": 18, "3 eV": 17, "5 eV": 18}, "colour_CIELAB": {"L*": 74, "a*": 3, "b*": 0, "C*": 3}, "sunlight_absorbed_by_an_opaque_piece_percent": 51, "daylight_through_a_10_nm_film_percent": 25, "width_of_hyperbolic_range_eV": 0.0, "absorption_of_a_small_sphere_in_water_um2_per_um3": {"400 to 700 nm": 8.0, "700 to 1350 nm": 3.2}, "mean_interband_ε2_from_800_to_2500_nm": 19}, "ground_state": {"method": "r²SCAN", "program": "dft", "energy_above_hull_meV_per_atom": 68, "magnetic_order": "none"}, "notes_on_the_results": {"notes": ["The free electrons' plasma energy is 2.11 eV (2.3 along a, 1.7 along b and 2.3 along c). The plasmon is given for light polarised along c, where the crystal conducts best. That polarisation's ε₁ first rises through zero at 0.39 eV, but with an ε₂ of 9.7 that is too damped to count as a plasmon. The lowest zero that is sharp, or has little loss, is the plasmon at 21.88 eV.", "Up to 8 eV, the mean ε₂ of the transitions between bands has local peaks of 25 at 1.2 eV and 22 at 4.1 eV. For light polarised along c, the ε₂ of the transitions between bands first reaches 1 at 0.31 eV. A clear window, in which it stays under 1 just above the plasmon, is looked for only where the plasmon lies under 5 eV.", "At 633 nm, depending on the polarisation, it reflects 53% along a, 45% along b and 48% along c, a contrast of 8 points.", "The absorption of a small sphere of it in water has no strong, clear peak between 0.5 and 5 eV, but rises to 29 μm² per μm³ by 5 eV. The sphere's plasmon needs ε₁ near −3.5 and a small ε₂.", "From 4.78 eV to 5.46 eV, ε₁ is negative for one polarisation and positive for another, and that is the widest of several such stretches. But to count as hyperbolic it has to be larger in size than ε₂ in both, and no such range is 0.05 eV wide. Within that stretch it comes nearest at 5.16 eV, where ε is 0.97 + 15i along a, −0.46 + 19i along b and −2.7 + 21i along c.", "The remaining notes are on the crystal's structure and ground state.", "Another structure of this formula, one from the Materials Project in space group C2/m, lies 51 meV per atom below the crystal."]}, "run_times": {"this_property": ["r²SCAN single point with independent-particle optics (6 atoms, 600 k-points, 300-point k-mesh for the optics, 86 bands, k·p interpolation between the k-points): 65 s on 4 vCPUs (Intel Xeon)."]}}